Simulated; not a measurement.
{"formula": "CsRbHfTe3", "space_group": "C2/c", "property": "relaxed structure and formation energy", "method": {"name": "r²SCAN+rVV10", "program": "dft"}, "notes": ["The values with spin–orbit coupling rest on a further run, with no atom moved. All the others leave it out.", "The hull is built from a list of measured and predicted phases of these elements, in the same method. Most of those were relaxed by a learned potential and then loosely by DFT, which in a few left the potential's cell as it was.", "In our tests the cohesive energies of 22 transition metals missed by 0.4 eV per atom on average, and a compound carries its elements' errors in proportion.", "A label such as Te1 counts that element's sites, in the structure's order.", "The formation energy is relative to bcc Cs, bcc Rb, hcp Hf and trigonal Te.", "Our list of phases has no other structure of this formula, so none was compared.", "The gap in r²SCAN+rVV10 is typically 20 to 30% too narrow, by our tests."], "values": {"formation_energy_eV_per_atom": -1.166, "energy_above_hull_meV_per_atom": 39, "cohesive_energy_eV_per_atom": 3.8, "band_gap_eV": 1.36, "gap_is_direct": false, "least_direct_gap_eV": 1.54, "density_g_per_cm3": 5.15, "volume_Å3_per_atom": 41.86, "magnetic_order": "none", "formation_energy_with_spin_orbit_eV_per_atom": -1.162, "band_gap_with_spin_orbit_eV": 1.35, "least_direct_gap_with_spin_orbit_eV": 1.52, "dimensions_of_bonding": 3, "is_polar": false, "nearest_neighbours_Å": {"Hf–Te": 2.73, "Rb–Te": 3.44, "Cs–Te": 3.88}, "neighbours": {"Cs": "8 Te at 3.88 to 4.22 Å [distorted CsTe₈ cube]", "Rb": "5 Te (1 at 3.44, 2 at 3.53 and 2 at 3.57 Å)", "Hf": "5 Te (1 at 2.73, 2 at 2.78 and 2 at 2.91 Å) [HfTe₅ trigonal bipyramid]", "Te1": "1 Hf at 2.73 Å, 1 Rb at 3.44 Å and 4 Cs (2 at 3.88 and 2 at 4.12 Å)", "Te2": "2 Hf at 2.78 and 2.91 Å (91° apart), 2 Rb at 3.53 and 3.57 Å and 2 Cs at 4.14 and 4.22 Å"}, "lowest_mixture_of_other_formulas": [{"formula": "Cs2HfTe3", "space_group": "Cmcm", "share_of_atoms": 0.5, "formation_energy_eV_per_atom": -1.227, "structure_is_from": "Alexandria"}, {"formula": "Rb2HfTe3", "space_group": "P2_1/c", "share_of_atoms": 0.5, "formation_energy_eV_per_atom": -1.182, "structure_is_by_analogy": true}], "energy_above_that_mixture_meV_per_atom": 39}, "structure": {"cell": {"a": 8.032, "b": 17.473, "c": 7.573, "beta": 109.03}, "sites": [["Cs", "4e", 0, 0.2475, 0.25], ["Rb", "4e", 0, 0.6041, 0.25], ["Hf", "4e", 0, 0.9575, 0.25], ["Te", "4e", 0, 0.8011, 0.25], ["Te", "8f", 0.2295, 0.0495, 0.5214]], "relaxed_in": "r²SCAN+rVV10", "before_relaxation": {"source": "a calculated one from the Alexandria database", "space_group": "C2/c", "cell": {"a": 8.562, "b": 17.325, "c": 7.714, "beta": 104.42}, "sites": [["Cs", "4e", 0, 0.2371, 0.25], ["Rb", "4e", 0, 0.5933, 0.25], ["Hf", "4e", 0, 0.9541, 0.25], ["Te", "4e", 0, 0.7966, 0.25], ["Te", "8f", 0.2144, 0.044, 0.5071]]}}, "notes_on_the_results": {"notes": ["DFT reaches this structure both by itself and after a learned potential has taken the relaxation's first steps. No distortion of lower symmetry was looked for, except any that an order of spins or orbitals brings, so the crystal may be unstable against one.", "Through its 5 Te, Hf shares edges with 2 Hf. That count leaves out Cs and Rb.", "No moments survive from a start with parallel spins.", "The band gap is indirect, from the zone-boundary point k = (0, 1, 0) to a point near k = (0.72, 0, −0.38). The least direct gap lies at the zone-boundary point k = (0, 1, 0). Here k is in the reciprocal axes of the conventional cell."], "on_the_method": {"known_error": "On compounds with a large volume per atom in our tests, it missed measured formation enthalpies by 0.06 eV per atom and volumes by 1.7% on average. Its competing phases and elements may have used any of our builds. Put on one zero, their energies agreed within 0.13 meV per atom in nine of ten, but about one magnetic run in fifty ended in another state."}}, "run_times": {"relaxation_and_ground_state": ["The learned potential PET-MAD, first guess at the structure, which DFT may not use (12 atoms): 17 s on 4 vCPUs (Intel Xeon).", "r²SCAN+rVV10 single point, 2 runs (12 atoms, 3×3×3 k-mesh, spin-polarised): 12 to 19 s each on 16 vCPUs (Intel Xeon).", "r²SCAN+rVV10 single point (12 atoms, 20 k-points): 13 s on 4 vCPUs (Intel Xeon).", "r²SCAN+rVV10 relaxation, 4 runs (12 atoms): from 14 s (20 k-points, 2 steps) to 16 s (90 k-points, 2 steps) on 16 vCPUs (Intel Xeon), summing to 61 s.", "r²SCAN+rVV10 single point with band energies, 2 runs (12 atoms, 3×3×3 k-mesh): 18 s (bands at 69 k-points) and 18 s (bands at 24 k-points) on 16 vCPUs (Intel Xeon).", "r²SCAN+rVV10 single point with band energies (12 atoms, 3×3×3 k-mesh, bands at 10 k-points): 19 s on 4 vCPUs (Intel Xeon).", "r²SCAN+rVV10+SOC single point with band energies (12 atoms, 20 k-points, bands at 12 k-points): 33 s on 16 vCPUs (Intel Xeon).", "Together these used 46 vCPU-minutes."]}}